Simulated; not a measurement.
{"formula": "BaHf(BO3)2", "space_group": "R-3c", "property": "point defect", "of": {"defect": "Hf on Ba's site"}, "method": {"name": "HSE06 supercell at one k-point, with the atoms held where r²SCAN left them after a search in PBEsol, and corrected for its size", "program": "VASP 6.6.1, with our DFT code for the band gap and the permittivities, and pydefect 0.10.1 for the correction", "known_error": "This sort of defect wasn't checked systematically, but donors' levels deeper than 0.1 eV were 0.3 eV from measured ones on average, and anion vacancies' 0.5 eV."}, "notes": ["Charges from +2 to −4 were calculated, in a supercell of 80 atoms whose images lie 10.3 Å apart. There, at one mean-value k-point, away from Γ, VASP relaxed 28 defect structures with PBEsol, and then, with r²SCAN, the best at each charge that the defect held. A relaxation stops, often at its first step in the second functional, once it is predicted to gain under 4 meV more in the first or 8 meV in the second, and that gain is counted. One that runs out of steps may have up to 50 meV left. The size correction (after Kumagai and Oba) uses a static permittivity of 11.3 to 12.9 by axis.", "Only the nearest neighbours are listed, so longer bonds may be left out.", "The remaining notes are on the crystal's structure and ground state.", "The gap in r²SCAN is typically 20 to 30% too narrow, by our tests."], "caution": "Some of these results are doubtful; see the notes after them.", "structure": {"cell": {"a": 5.155, "c": 33.952}, "sites": [["Ba", "6a", 0, 0, 0.25], ["Hf", "6b", 0, 0, 0], ["B", "12c", 0, 0, 0.1312], ["O", "36f", 0.0334, 0.4593, 0.2971]], "relaxed_in": "r²SCAN", "starting_structure": "a measured one from the Crystallography Open Database"}, "values": {"host_band_gap_eV": 6.59, "stable_charges": [2, 1, 0, -1, -2, -3, -4], "transition_levels": [{"charges": "+2/+1", "above_valence_band_eV": 4.15, "below_conduction_band_eV": 2.44}, {"charges": "+1/0", "above_valence_band_eV": 4.68, "below_conduction_band_eV": 1.91}, {"charges": "0/-1", "above_valence_band_eV": 5.27, "below_conduction_band_eV": 1.33}, {"charges": "-1/-2", "above_valence_band_eV": 5.53, "below_conduction_band_eV": 1.06}, {"charges": "-2/-3", "above_valence_band_eV": 6.03, "below_conduction_band_eV": 0.57}, {"charges": "-3/-4", "above_valence_band_eV": 6.3, "below_conduction_band_eV": 0.3}]}, "ground_state": {"method": "r²SCAN", "program": "our DFT code", "energy_above_hull_meV_per_atom": 0, "magnetic_order": "none"}, "notes_on_the_results": {"notes": ["VASP then ran HSE06 on seven of the defect's structures and on the perfect cell, with the atoms held. Those are the states that were stable in r²SCAN or might become so, with any other spin that lay lowest in PBEsol but that neither of the two could hold, and the hybrid hasn't tested any other charge. The valence-band top is the perfect cell's highest level, moved by r²SCAN's step from its k-point to the true top, and the gap of 6.6 eV is HSE06's by our DFT code. These values leave out spin–orbit coupling, which narrows the ground state's gap by 0.02 eV.", "As the Fermi level rises through the gap, the defect's charge goes from +2 to +1, then 0, then −1, then −2, then −3, then −4. (+2/+1) lies 4.15 eV above the valence-band top and 2.44 eV below the conduction-band bottom. (+1/0) lies 4.68 eV above the valence-band top and 1.91 eV below the conduction-band bottom. (0/−1) lies 5.27 eV above the valence-band top and 1.33 eV below the conduction-band bottom. (−1/−2) lies 5.53 eV above the valence-band top and 1.06 eV below the conduction-band bottom. (−2/−3) lies 6.03 eV above the valence-band top and 0.57 eV below the conduction-band bottom. (−3/−4) lies 6.30 eV above the valence-band top and 0.30 eV below the conduction-band bottom.", "Counting from the valence-band top, the study from r²SCAN's energies, in the same gap, has (+2/+1) at 4.10 eV; (+1/0) at 4.66 eV; (0/−1) at 5.21 eV; (−1/−2) at 5.36 eV; (−2/−3) at 6.05 eV; (−3/−4) at 6.28 eV.", "At a charge of +2, it has 6 O at 2.08 to 2.25 Å and 4 B at 2.59 to 3.36 Å, where Ba had 12 O at 2.79 to 3.29 Å and 6 B at 3.39 Å (of which 2 B are now 4.60 Å away and 6 O are now 3.88 to 4.34 Å away), and lies 1.3 Å off the site. At a charge of +1, with one unpaired electron and 88% of the atoms' spin on one Hf, it has 6 O at 2.11 to 2.39 Å and 4 B at 2.55 to 3.47 Å, where Ba had 12 O at 2.79 to 3.29 Å and 6 B at 3.39 Å (of which 2 B are now 4.49 to 4.56 Å away and 6 O are now 3.85 to 4.29 Å away), and lies 1.2 Å off the site. At a charge of 0, it has 6 O at 2.14 to 3.46 Å and 4 B at 2.43 to 3.24 Å, where Ba had 12 O at 2.79 to 3.29 Å and 6 B at 3.39 Å (of which 3 B are now 3.99 to 4.41 Å away and 6 O are now 3.70 to 4.28 Å away), and lies 1.4 Å off the site. At a charge of −1, with one unpaired electron and 74% of the atoms' spin on one Hf, it has 6 O at 2.17 to 3.41 Å and 4 B at 2.43 to 3.28 Å, where Ba had 12 O at 2.79 to 3.29 Å and 6 B at 3.39 Å (of which 3 B are now 4.03 to 4.47 Å away and 6 O are now 3.79 to 4.38 Å away), and lies 1.4 Å off the site. At a charge of −2, it has 6 O at 2.24 to 2.50 Å and 4 B at 2.31 to 3.48 Å, where Ba had 12 O at 2.79 to 3.29 Å and 6 B at 3.39 Å (of which 2 B are now 4.65 Å away and 6 O are now 4.05 to 4.41 Å away), and lies 1.4 Å off the site.", "Where Hf has a partly filled d or f shell, its levels are less sure, since its structures and spins come from semilocal functionals, and a hybrid too can misplace such a shell. That near the conduction-band bottom, and at so high a charge, (−3/−4) may not lie in the gap at all, given the error of the correction for the cell's size.", "In the study in r²SCAN, the last electron at a charge of −3 and −4 is bound hardly more deeply, if at all, than one that traps itself in the perfect crystal, which gains 0.84 eV with its self-interaction avoided. So it may belong or pass to the host, and those charges may not be stable. HSE06 often makes so wide a gap too narrow, by a few tenths of an eV or, in the widest, by over 2 eV, so levels may lie further from one edge or both than is given, and one just inside the true gap may be missed.", "The remaining notes are on the crystal's structure and ground state.", "The crystal's relaxation began in space group R3c with 20 atoms in the primitive cell, and ended within 0.03 Å of the higher symmetry of space group R-3c."]}, "run_times": {"this_property": ["Our DFT code, r²SCAN single point, 2 runs (20 atoms): 16 s (49 k-points) and 29 s (196 k-points) on 4 vCPUs (Intel Xeon).", "Our DFT code, HSE06 single point with band energies (20 atoms, 25 k-points, bands at 1 k-point): 49 s on 16 vCPUs (AMD EPYC).", "Our DFT code, r²SCAN single point with band energies (20 atoms, 100 k-points, bands at 4 k-points): 16 s on 4 vCPUs (AMD EPYC).", "Our DFT code, r²SCAN DFPT Γ-point phonons, permittivity and Born charges with their ground state (20 atoms, 49 k-points, further k-points of its own for the field's response): 3.3 min on 4 vCPUs (Intel Xeon 6975P-C).", "pydefect, finite-size charge corrections, 38 runs: 2 to 4 s each on 4 vCPUs, summing to 85 s.", "Its runs, timed or not, include those on the perfect crystal, and the semilocal search for the defect's structures."]}}